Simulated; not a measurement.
{"formula": "GeO2", "space_group": "P6_222", "property": "refractive index and optical absorption", "method": {"name": "r²SCAN by independent particles, moved to HSE06's gap, without excitons, local fields, phonons or spin–orbit coupling", "program": "dft", "known_error": "In our tests on 54 crystals with direct gaps over 1.2 eV, it missed the refractive index measured below the gap by 3% on average, while Abbe numbers were about a quarter too high, and absorption near the edge was often only half the measured."}, "notes": ["The remaining notes are on the crystal's structure and ground state.", "The gap in r²SCAN is typically 20 to 30% too narrow, by our tests."], "structure": {"cell": {"a": 5.369, "c": 5.888}, "sites": [["Ge", "3c", 0.5, 0, 0], ["O", "6j", 0.1994, 0.3988, 0.5]], "relaxed_in": "r²SCAN", "starting_structure": "a calculated one from the Alexandria database"}, "values": {"refractive_index_at_long_wavelengths": 1.57, "electronic_permittivity": 2.48, "refractive_index_at_589_nm": 1.59, "birefringence_at_long_wavelengths": 0.006, "birefringence_at_589_nm": 0.007, "abbe_number": 51, "onset_of_direct_absorption_at_1_per_μm_eV": 6.02, "onset_above_band_gap_eV": 0.75, "onset_of_direct_absorption_at_10_per_μm_eV": 6.42, "direct_absorption_at_589_nm_per_μm": 0, "efficiency_of_an_ideal_solar_cell_0.5_μm_thick_by_direct_absorption_percent": 0.0}, "measured": ["Measured on GeO2 (P42/mnm): electronic permittivity 4.1 (in the basal plane).", "Measured on GeO2 (P42/mnm): electronic permittivity 4.4 (along c).", "Measured on GeO2 (amorphous): refractive index 1.607 (at 589 nm).", "Measured on GeO2 (quartz, P3121): refractive index 1.735.", "Measured on GeO2 (hexagonal, P3121): size of the birefringence 0.04."], "ground_state": {"method": "r²SCAN", "program": "dft", "energy_above_hull_meV_per_atom": 134, "magnetic_order": "none"}, "notes_on_the_results": {"notes": ["Every transition is moved up by 1.25 eV, which makes the least direct gap 5.35 eV, as in HSE06. The band gap in HSE06 is 5.28 eV, and without phonons nothing is absorbed between the two.", "The transition across r²SCAN's least direct gap, at Γ, is forbidden or nearly so: its Kane energy 2|p|²/m is under 0.01 eV. The first transition at that point whose mean Kane energy is 1 eV or more lies 0.69 eV higher.", "Direct absorption that is under 1 per μm, but can still matter in a thick piece, begins at the least direct gap of 5.35 eV.", "The polarisations' onsets lie close together: their spread, from where one reaches 1 per μm to where all do, is 0.03 eV.", "Up to 12 eV, the mean ε₂, smoothed by 0.1 eV, has peaks of 2.4 at 7.6 eV, 1.4 at 9.1 eV and 2.7 at 11.1 eV.", "The onsets share the error of HSE06's gap. In our tests on crystals other than halides to which it gave 4 to 6 eV, HSE06 missed 14 measured band gaps by 0.4 eV on average, nearly always too narrow, and 28 edges of absorption by as much, either way.", "The remaining notes are on the crystal's structure and ground state.", "The crystal lies 134 meV per atom above another structure of this formula, one from the Materials Project in space group P4_2/mnm."]}, "run_times": {"this_property": ["HSE06 single point with band energies (9 atoms, 4×4×4 k-mesh, bands at 3 k-points): 24 s on 16 vCPUs (Intel Xeon).", "r²SCAN single point with independent-particle optics (9 atoms, 135 k-points, 70 bands, k·p interpolation between the k-points): 35 s on 4 vCPUs (Intel Xeon).", "r²SCAN single point with independent-particle optics (9 atoms, 135 k-points, 1 k-point for the optics, 18 empty bands): 12 s on 4 vCPUs (Intel Xeon).", "Together these used 9.5 vCPU-minutes."]}}